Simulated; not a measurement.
{"formula": "KFeTiSe3", "space_group": "P2_1/m", "property": "magnetic ground state among collinear orders", "method": {"name": "r²SCAN", "program": "dft", "known_error": "On metals of V to Ni other than oxides and halides in our tests, it told rightly whether a magnet has a net moment or is an antiferromagnet in 82 of 96, made strong magnets' net moments 14% too large on average, and gave moments to 13 of 22 that have no magnetic order. Its competing phases and elements may have used any of our builds. Put on one zero, their energies agreed within 0.13 meV per atom in nine of ten, but about one magnetic run in fifty ended in another state."}, "notes": ["The moments are spins alone, and a site's is that within a sphere whose radius is about 0.4 of its atom's shortest bond.", "A label such as Se1 counts that element's sites, in the structure's order.", "In our tests r²SCAN made most magnetic metals' net moments too large, a few by over half. A weak moment can be several times too large, and even a large one may not be real.", "Without a U, r²SCAN can turn an insulating sulfide or selenide with moments into a metal, as r²SCAN did GaV₄S₈ in our tests, though most such metals had no gap in HSE06 either.", "r²SCAN puts the magnetic metals Cr, Fe and Co too low in energy beside many of their compounds, so this crystal's energy above the hull may be too high."], "caution": "Some of these results are doubtful; see the notes after them.", "structure": {"cell": {"a": 8.757, "b": 3.782, "c": 9.438, "beta": 112.94}, "sites": [["K", "2e", 0.2138, 0.25, 0.2465], ["Fe", "2e", 0.0756, 0.25, 0.5945], ["Ti", "2e", 0.6629, 0.25, 0.1415], ["Se", "2e", 0.1294, 0.25, 0.8635], ["Se", "2e", 0.5364, 0.25, 0.8483], ["Se", "2e", 0.7669, 0.25, 0.4531]], "relaxed_in": "r²SCAN", "starting_structure": "a calculated one from the Alexandria database"}, "values": {"magnetic_order": "ferrimagnetic", "kind_of_order_is_decided_in_this_method": false, "net_moment_μB_per_formula_unit": 3.0, "magnetisation_T": 0.24, "site_moments_μB": {"Fe": 3.2, "Ti": -0.59, "Se1": 0.07, "Se2": 0.06, "Se3": 0.13}, "spin_polarisation_at_fermi_level_percent": -99, "whole_band_gap_of_the_insulating_spin_eV": 0.44, "list_of_orders": [{"order": "parallel spins on Fe with Ti opposed", "energy_meV_per_magnetic_atom": 0}, {"order": "spins opposed in none of the Fe–Fe pairs at 2.58 Å, half at 8.47 Å and half at 8.51 Å", "energy_meV_per_magnetic_atom": 0.3}, {"order": "spins opposed in none of the Fe–Fe pairs at 2.58 Å, all at 8.47 Å and all at 8.51 Å", "energy_meV_per_magnetic_atom": 0.5}, {"order": "spins opposed in none of the Fe–Fe pairs at 2.58 Å, all at 8.47 Å and none at 8.51 Å", "energy_meV_per_magnetic_atom": 47}, {"order": "spins opposed in all of the Fe–Fe pairs at 2.58 Å, none at 8.47 Å and all at 8.51 Å", "energy_meV_per_magnetic_atom": 118}]}, "ground_state": {"method": "r²SCAN", "program": "dft", "energy_above_hull_meV_per_atom": 18}, "notes_on_the_results": {"notes": ["By their coarse meshes of k-points, the list's energies can be several meV off.", "The polarisation is averaged over about 0.1 eV, and is negative since it favours the minority spin.", "The magnetic order is undecided, since the lowest states are too close to rank with confidence. One of them has opposed spins and no net moment, and the values are for another. Spins are parallel out to 2.58 Å, and opposed in all of the Fe–Ti pairs at 3.25 Å and in none of the Ti–Ti pairs at 3.59 Å.", "This is the lowest state found from 12 collinear starts. The list's distances and energies, per Fe or Ti atom, are from rougher runs with fewer k-points, on the structure relaxed from parallel spins. With the full k-points, and relaxed only where that promised a gain, the best other state of short period whose large spins aren't parallel (spins opposed in none of the pairs at 2.58 Å, all at 8.47 Å and all at 8.51 Å) lies 0.3 meV per Fe or Ti atom higher. An order that turns over less often, as with two layers up and two down, or unevenly, as with one spin in four, lies closer to parallel spins, at +0.2 meV per Fe or Ti atom with the full k-points, but isn't counted as the best other state. The list leaves out further states, from +47 up.", "It is a half-metal, with its gap in the majority spin."]}}